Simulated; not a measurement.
{"formula": "TiNb3O6", "space_group": "R-3", "property": "point defect", "of": {"defect": "F on O's site", "site": ["O", "18f", 0.0759, 0.237, 0.1664]}, "method": {"name": "HSE06 supercell at one k-point, with the atoms held where r²SCAN left them after a search in PBEsol, and corrected for its size", "program": "VASP 6.6.1, with our DFT code for the band gap and the permittivities, and pydefect 0.10.1 for the correction", "known_error": "Twenty donors' levels were 0.13 eV from measured ones on average, but the eight deeper than 0.1 eV were 0.3 off and the worst 1.2."}, "notes": ["Charges from +1 to −1 were calculated, in a supercell of 80 atoms whose images lie 10.3 Å apart. There, at one mean-value k-point, away from Γ, VASP relaxed nine defect structures with PBEsol, and then, with r²SCAN, the best at each charge that the defect held. A relaxation stops, often at its first step in the second functional, once it is predicted to gain under 4 meV more in the first or 8 meV in the second, and that gain is counted. One that runs out of steps may have up to 50 meV left. The size correction (after Kumagai and Oba) uses a static permittivity of 17 to 25 by axis. Of two sites it is on the one that is lowest at a charge of +1, by 0.14 eV in PBEsol. Its other charges were started only there, and on another site its levels may differ.", "Only the nearest neighbours are listed, so longer bonds may be left out."], "caution": "Some of these results are doubtful; see the notes after them.", "values": {"host_band_gap_eV": 1.36, "stable_charges": [1, 0], "transition_levels": [{"charges": "+1/0", "above_valence_band_eV": null, "below_conduction_band_eV": null}]}, "structure": {"cell": {"a": 7.924, "c": 14.418}, "sites": [["Ti", "6c", 0, 0, 0.2264], ["Nb", "18f", 0.0215, 0.2172, 0.4222], ["O", "18f", 0.0273, 0.2068, 0.6731], ["O", "18f", 0.0759, 0.237, 0.1664]], "relaxed_in": "r²SCAN", "starting_structure": "a calculated one from the Materials Project"}, "ground_state": {"method": "r²SCAN", "program": "our DFT code", "energy_above_hull_meV_per_atom": 0, "magnetic_order": "none"}, "notes_on_the_results": {"notes": ["VASP then ran HSE06 on three of the defect's structures and on the perfect cell, with the atoms held. Those are the states that were stable in r²SCAN or might become so, and the hybrid hasn't tested any other charge. The valence-band top is the perfect cell's highest level, moved by r²SCAN's step from its k-point to the true top, and the gap of 1.4 eV is HSE06's by our DFT code.", "A carrier is widely spread in the hybrid. In so small a cell its exchange with itself and the size correction then make its level too deep, so that isn't settled.", "A charge of −1 isn't counted, since its last carriers are probably the band's own, which only so small a cell holds near the defect.", "As the Fermi level rises through the gap, the defect's charge seems to go from +1 to 0, then −1. (+1/0) isn't settled, and came out 1.09 eV above the valence-band top and 0.28 eV below the conduction-band bottom. (0/−1) isn't settled, and came out 1.30 eV above the valence-band top and 0.06 eV below the conduction-band bottom.", "Counting from the valence-band top, the study from r²SCAN's energies, in the same gap, has (+1/0) shallow, about 0.052 eV from the conduction-band bottom by a hydrogen-like model.", "At a charge of +1, it has 1 Ti at 2.05 Å and 2 Nb at 2.17 to 2.23 Å, where O had 1 Ti at 1.87 Å and 2 Nb at 2.05 to 2.11 Å. At a charge of 0, with one unpaired electron and 57% of the atoms' spin on three Nb and four Ti, it has 1 Ti at 2.06 Å and 2 Nb at 2.17 to 2.23 Å, where O had 1 Ti at 1.87 Å and 2 Nb at 2.05 to 2.11 Å. At a charge of −1, it has 1 Ti at 2.03 Å and 2 Nb at 2.17 to 2.25 Å, where O had 1 Ti at 1.87 Å and 2 Nb at 2.05 to 2.11 Å.", "At a charge of 0 and −1 a carrier has a wide orbital, which in so small a cell gains up to 0.13 eV too much by exchange with itself, so it may be bound that much less.", "The remaining notes are on the crystal's structure and ground state.", "At its size, the gap in r²SCAN is typically 20 to 40% too narrow, by our tests, and can be under half the real one."]}, "run_times": {"this_property": ["Our DFT code, r²SCAN single point (20 atoms, 50 k-points): 8 s on 4 vCPUs (AMD EPYC).", "Our DFT code, HSE06 single point (20 atoms, 4×4×4 k-mesh): 51 s on 16 vCPUs (AMD EPYC).", "Our DFT code, r²SCAN single point with band energies (20 atoms, 80 k-points, bands at 4 k-points): 9 s on 4 vCPUs (AMD EPYC).", "Our DFT code, r²SCAN DFPT Γ-point phonons, permittivity and Born charges with their ground state (20 atoms, 80 k-points, 80-point k-mesh for the density and further k-points of its own for the field's response): 44 s on 16 vCPUs (AMD EPYC).", "pydefect, finite-size charge corrections, 12 runs: 2 to 3 s each on 4 vCPUs, summing to 27 s.", "Its runs, timed or not, include those on the perfect crystal, and the semilocal search for the defect's structures."]}}